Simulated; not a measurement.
{"formula": "Ba6Pt2P", "space_group": "C2/m", "property": "plasma frequency and Fermi velocity", "method": {"name": "r²SCAN+rVV10", "program": "The DFT code and BoltzTraP2 26.3.1", "known_error": "In our tests on 28 metals, its plasma frequencies missed the measured ones by 13% in the median and were mostly too high, most of all in the magnets Fe and FeSn, at 1.7 and 2.6 times the measured."}, "notes": ["BoltzTraP2 interpolated the bands from 384 irreducible k-points. The sums over the Fermi surface are at 300 K, without spin–orbit coupling. The plasma frequency is Drude's, unscreened. All electrons are taken to have one mean free path λ, which isn't calculated. Correlations that make electrons heavier are left out."], "structure": {"cell": {"a": 19.955, "b": 4.58, "c": 9.402, "beta": 103.93}, "sites": [["Ba", "4i", 0.1623, 0, 0.1072], ["Ba", "4i", 0.1733, 0, 0.5668], ["Ba", "4i", 0.494, 0, 0.7658], ["Pt", "4i", 0.3332, 0, 0.6624], ["P", "2a", 0, 0, 0]], "relaxed_in": "r²SCAN+rVV10", "starting_structure": "a calculated one from the Alexandria database"}, "values": {"plasma_frequency_eV": 1.57, "rms_fermi_velocity_1e5_m_per_s": 3.22, "resistivity_times_mean_free_path_1e-16_ohm_m2": 66.6, "lowest_plasma_frequency_eV": 1.34, "highest_plasma_frequency_eV": 1.69, "resistivity_times_mean_free_path_along_best_axis_1e-16_ohm_m2": 59.4, "resistivity_times_mean_free_path_along_worst_axis_1e-16_ohm_m2": 86.5}, "ground_state": {"method": "r²SCAN+rVV10", "program": "dft", "energy_above_hull_meV_per_atom": 35, "magnetic_order": "none"}, "notes_on_the_results": {"notes": ["The plasma frequency is 1.69 eV along b, 1.66 at 2° from c and 1.34 at 2° from the normal to the bc plane, with a root mean square of 1.57. On their own k-mesh, these sums have 0.42 states per eV and atom at the Fermi level.", "The resistivity times λ is 59.4 × 10⁻¹⁶ Ω m² along c, 60.0 along b and 86.5 normal to the bc plane, with a harmonic mean of 66.6."]}, "run_times": {"this_property": ["r²SCAN+rVV10 single point with band energies, 5 runs (9 atoms, 120 k-points): from 13 s (bands at 58 k-points) to 28 s (bands at 320 k-points) on 16 vCPUs, summing to 99 s.", "BoltzTraP2, band interpolation and Boltzmann transport, 3 runs (9 atoms, 5 bands): from 2 s (58 irreducible k-points) to 4 s (384 irreducible k-points) on 4 vCPUs (Intel Xeon), summing to 8 s.", "Together these used 27 vCPU-minutes."]}}